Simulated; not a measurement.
{"formula": "LaPt2Au3", "space_group": "P6/mmm", "property": "band gap", "method": {"name": "HSE06, without phonons or spin–orbit coupling", "program": "dft", "known_error": "In our tests HSE06 closed several narrow gaps, of up to 0.3 eV, and an optical one of 0.75 eV. A zero can also be false where the real crystal has a lower symmetry."}, "caution": "The crystal's structure or ground state is in some doubt; see the notes after the results.", "values": {"band_gap_eV": 0.0, "band_gap_with_spin_orbit_eV": null}, "structure": {"cell": {"a": 5.5, "c": 4.578}, "sites": [["La", "1a", 0, 0, 0], ["Pt", "2c", "1/3", "2/3", 0], ["Au", "3g", 0.5, 0, 0.5]], "relaxed_in": "r²SCAN", "starting_structure": "a calculated one from the Alexandria database"}, "ground_state": {"method": "r²SCAN", "program": "dft", "energy_above_hull_meV_per_atom": 72, "band_gap_eV": 0.0, "band_gap_with_spin_orbit_eV": 0.0, "magnetic_order": "none"}, "notes_on_the_results": {"notes": ["HSE06 with spin–orbit coupling wasn't run, since so plain a metal would have no gap with it either.", "The remaining notes are on the crystal's structure and ground state.", "The crystal lies 72 meV per atom above another structure of this formula, one built by analogy with a form of CePt₂Au₃, in space group Imm2."]}, "run_times": {"this_property": ["HSE06 single point with band energies (6 atoms, 150 k-points, bands at 8 k-points): 25 s on 16 vCPUs (Intel Xeon)."]}}